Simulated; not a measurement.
{"formula": "CoAl2", "space_group": "Fddd", "property": "Bader charges", "method": {"name": "r²SCAN, with Bader's analysis of the density", "program": "our DFT code", "known_error": "In our tests on over 100 crystals, our DFT code's and VASP's mean charges of an element differed by 0.01 e in the median, and by about 0.3 e at most, in perchlorates, where our DFT code's match a calculation with all the electrons."}, "notes": ["Sites are numbered by element in the order of the structure's list, and are given only where an element's atoms differ by 0.05 e or more.", "A Bader charge is not an oxidation state: in a salt it's usually smaller, and in an alloy it also counts how the atoms share the space.", "Our own script averages the atoms' charges, and gives any maximum of the density on a bond between two like atoms of a non-metal or metalloid to those atoms.", "Electrons between the atoms, as in an electride, count as an atom's unless the density has a maximum there.", "The remaining notes are on the crystal's structure and ground state.", "r²SCAN puts the magnetic metals Cr, Fe and Co too low in energy beside many of their compounds, so one that has been made can seem unstable, most of all where that element is among its competing phases."], "caution": "The crystal's structure or ground state is in some doubt; see the notes after the results.", "values": {"mean_charges_e": {"Co": -3.24, "Al": 1.62}, "charges_of_unlike_sites_e": {"Al1": 1.7, "Al2": 1.54}, "mean_basin_volumes_Å3": {"Co": 24.2, "Al": 8.2}}, "structure": {"origin_choice": 2, "cell": {"a": 4.668, "b": 8.682, "c": 16.023}, "sites": [["Co", "16g", 0.125, 0.125, 0.2541], ["Al", "16f", 0.125, 0.2799, 0.125], ["Al", "16g", 0.125, 0.125, 0.5326]], "relaxed_in": "r²SCAN", "starting_structure": "a guess, made by putting other elements into another crystal's structure, and relaxing or resizing it with learned potentials"}, "ground_state": {"method": "r²SCAN", "program": "our DFT code", "energy_above_hull_meV_per_atom": 95, "magnetic_order": "none"}, "notes_on_the_results": {"notes": ["The remaining notes are on the crystal's structure and ground state.", "Another structure of this formula, one from Alexandria in space group Fd-3m, lies 50 meV per atom below the crystal."]}, "run_times": {"this_property": ["Our DFT code, r²SCAN single point with Bader charges (12 atoms, 540 k-points): 74 s on 4 vCPUs (Intel Xeon)."]}}